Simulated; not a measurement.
{"formula": "Ta2AuC", "space_group": "R-3m", "property": "Mössbauer parameters", "of": {"nucleus": "197Au"}, "method": {"name": "r²SCAN", "program": "dft", "known_error": "Those of linear gold(I) were 11 to 38% too small, and those of square-planar gold(III) up to 1.9 mm/s off, most of all where the measured one is near zero."}, "notes": ["Spin–orbit coupling is left out, which can move the gradients at and beside Ta and Au. In our tests it moved some heavy elements' by next to nothing, and Bi's in Bi₂Se₃ by over half.", "The line was fitted to shifts from −1.47 to +2.45 mm/s, so one outside that range may be further off."], "structure": {"cell": {"a": 3.137, "c": 20.782}, "sites": [["Ta", "6c", 0, 0, 0.2241], ["Au", "3a", 0, 0, 0], ["C", "3b", 0, 0, 0.5]], "relaxed_in": "r²SCAN", "starting_structure": "a calculated one from the Alexandria database"}, "values": {"sites": {"Au": {"isomer_shift_mm_per_s": null, "quadrupole_splitting_mm_per_s": -3.85, "Vzz_1e21_V_per_m2": -36.3, "asymmetry": 0, "Vzz_axis": "along c"}}}, "ground_state": {"method": "r²SCAN", "program": "dft", "energy_above_hull_meV_per_atom": 40, "magnetic_order": "none"}, "notes_on_the_results": {"notes": ["The parameters are for atoms at rest. Velocities are for the γ ray of 77.3 keV. The splitting has the sign of eQVzz, for the ground level's tabulated quadrupole moment Q of +547 mb (Stone, IAEA, INDC(NDS)-0833, 2021).", "At Au the isomer shift comes out as +4.18 mm/s.", "By Löwdin's projections in the DFT code, Au's d orbitals hold 9.55 electrons, and dxy + dx²−y² − (dxz + dyz)/2 − dz² is +0.11, with z along the axis of Vzz. These counts move charge from anions to cations, so they compare only between sites with like neighbours, and to about 0.03 electron. A positive imbalance makes Vzz more positive, but uneven p orbitals, which aren't counted, often outweigh it.", "The isomer shift is against a source in Pt, from the density at the nucleus by a straight line that is fitted to the measured shifts of 12 sites. It misses those by nearly a fifth of their range, so the shift isn't given as a value."]}, "run_times": {"this_property": ["r²SCAN single point with electric field gradients (4 atoms, 21,296 k-points): 1.7 min on 4 vCPUs (Intel Xeon).", "r²SCAN single point with electric field gradients on a coarser k-mesh as a check (4 atoms, 8,000 k-points): 36 s on 4 vCPUs (Intel Xeon).", "r²SCAN single point (4 atoms, 4,624 k-points): 23 s on 4 vCPUs (AMD EPYC).", "Together these used 11 vCPU-minutes."]}}